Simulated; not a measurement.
{"formula": "BaB2S4", "space_group": "R-3c", "property": "phonon spectrum", "method": {"name": "harmonic phonons by finite displacements in r²SCAN+rVV10", "program": "The DFT code for the forces and phonopy 4.13 for the interpolation, with our own scripts for the force constants and sums", "known_error": "In our tests of r²SCAN on insulators without moments, the highest optical frequency at Γ, without any longitudinal shift, was typically 1.3% from the measured one (91 crystals) and the entropy at 298 K 1.2% (62), with nine in ten within about 6 and 4%, but one soft polar mode was 30% too low."}, "notes": ["The force constants are from frozen waves at 4 distinct wavevectors, on a superlattice that is at least 17 Å across.", "The LO–TO splitting is from Born charges and ε∞ found by perturbation theory with r²SCAN.", "The optical frequencies at Γ are without the shift of the longitudinal modes.", "The sums over the modes are given whether or not the crystal survives to each temperature, and leave out anharmonicity and thermal expansion.", "An instability between the calculated wavevectors could be missed, as could a weak one to a uniform strain.", "The Debye temperature is that of a Debye spectrum with the same mean frequency, and can lie far from the usual one, which rests on the sound waves.", "The dispersion's lines are in the reciprocal axes of the conventional cell, and run from Γ up to the wave that doubles the primitive cell. A point with * is interpolated, which is least sure for the lowest branches, and can make a real mode imaginary. At ζ = 0 the longitudinal modes have their shift for that direction. Only the lowest and the highest modes are listed, and … stands for the rest.", "A negative frequency is an imaginary one.", "Wavevectors q are in the reciprocal axes of the conventional cell.", "The remaining notes are on the crystal's structure and ground state.", "The gap in r²SCAN+rVV10 is typically 20 to 30% too narrow, by our tests."], "caution": "Some of these results are doubtful; see the notes after them.", "values": {"has_imaginary_modes": null, "highest_frequency_cm-1": 951, "optical_frequencies_at_gamma_cm-1": [18, 18, 19, 19, 47, 50, 52, 54, 54, 56, 56, 62, 62, 63, 63, 64, 64, 66, 71, 71, 74, 76, 76, 78, 78, 84, 85, 85, 85, 86, 86, 86, 88, 88, 101, 111, 114, 121, 122, 122, 127, 135, 135, 138, 138, 147, 147, 165, 174, 177, 187, 225, 225, 225, 225, 227, 227, 227, 227, 254, 254, 255, 255, 255, 255, 256, 256, 289, 290, 290, 292, 323, 323, 324, 325, 389, 391, 396, 397, 419, 419, 421, 421, 422, 422, 424, 424, 435, 436, 436, 437, 480, 480, 481, 481, 481, 481, 481, 481, 816, 816, 816, 816, 863, 863, 866, 866, 872, 872, 877, 877, 921, 926, 928, 928, 928, 932, 932, 932, 934, 934, 939, 939], "highest_longitudinal_frequency_at_gamma_cm-1": 951, "frequencies_at_zone_boundary_cm-1": {"q = (0, 0, 3/2)": [3, 3, 3, 3, 29, 29, 39, 39, 39, 39, 52, 52, 58, 58, 58, 58, 67, 67, 67, 67, 74, 74, 75, 75, 75, 75, 79, 79, 79, 79, 83, 83, 87, 87, 87, 87, 96, 96, 113, 113, 126, 126, 127, 127, 127, 127, 145, 145, 145, 145, 176, 176, 188, 188, 225, 225, 225, 225, 227, 227, 227, 227, 255, 255, 255, 255, 256, 256, 256, 256, 289, 289, 291, 291, 323, 323, 324, 324, 391, 391, 397, 397, 419, 419, 419, 419, 423, 423, 423, 423, 435, 435, 437, 437, 480, 480, 480, 480, 481, 481, 481, 481, 816, 816, 816, 816, 864, 864, 864, 864, 875, 875, 875, 875, 923, 923, 929, 929, 929, 929, 931, 931, 937, 937, 937, 937], "q = (0, 1/2, 1)": [5, 31, 33, 34, 35, 41, 44, 46, 50, 51, 53, 55, 57, 57, 61, 64, 64, 66, 68, 68, 69, 72, 73, 74, 75, 78, 80, 82, 86, 91, 93, 94, 96, 99, 100, 101, 102, 105, 109, 112, 113, 115, 132, 134, 138, 139, 146, 147, 147, 148, 162, 164, 166, 166, 223, 224, 224, 226, 226, 228, 230, 230, 246, 246, 247, 247, 252, 252, 253, 253, 291, 291, 291, 292, 321, 322, 322, 323, 389, 389, 395, 396, 418, 420, 421, 421, 422, 424, 424, 425, 436, 436, 437, 437, 481, 481, 481, 481, 483, 483, 483, 483, 816, 816, 817, 817, 862, 864, 866, 868, 876, 877, 887, 889, 926, 929, 930, 930, 932, 935, 935, 937, 939, 941, 944, 951], "q = (1/2, 0, 1/2)": [25, 25, 33, 33, 37, 37, 42, 42, 50, 50, 56, 56, 59, 59, 61, 61, 67, 67, 69, 69, 71, 71, 73, 73, 74, 74, 80, 80, 88, 88, 93, 93, 97, 97, 100, 100, 104, 104, 111, 111, 114, 114, 133, 133, 138, 138, 146, 146, 148, 148, 163, 163, 166, 166, 224, 224, 225, 225, 227, 227, 230, 230, 246, 246, 247, 247, 252, 252, 253, 253, 291, 291, 292, 292, 321, 321, 323, 323, 389, 389, 396, 396, 419, 419, 421, 421, 423, 423, 424, 424, 436, 436, 437, 437, 481, 481, 481, 481, 483, 483, 483, 483, 816, 816, 817, 817, 864, 864, 866, 866, 877, 877, 888, 888, 928, 928, 931, 931, 931, 931, 936, 936, 942, 942, 948, 948]}, "dispersion_cm-1": {"(ζ, 0, 0)": {"ζ = 0": [0, 0, 0, 18, 18, 19, 19, 47, 49, 52, 54, 55, 56, 56, 62, 62, 63, 63, 64, 64, 66, 71, 71, "…", 928, 932, 932, 934, 934, 939, 939, 951], "ζ = 3/4*": [19, 21, 27, 30, 37, 37, 39, 43, 49, 49, 53, 55, 57, 58, 58, 61, "…", 936, 938, 941, 943, 946], "ζ = 3/2": [5, 31, 33, 34, 35, 41, 44, 46, 50, 51, 53, 55, 57, 57, 61, "…", 937, 939, 941, 944, 951]}, "(ζ, ζ, 0)": {"ζ = 0": [0, 0, 0, 18, 18, 19, 19, 47, 49, 52, 54, 55, 56, 56, 62, 62, 63, 63, 64, 64, 66, 71, 71, "…", 928, 932, 932, 934, 934, 939, 939, 951], "ζ = 1/3*": [20, 23, 24, 29, 38, 40, 47, 49, 50, 51, 53, 53, 59, 61, 62, "…", 937, 942, 943, 946, 946], "ζ = 1/2": [5, 31, 33, 34, 35, 41, 44, 46, 50, 51, 53, 55, 57, 57, 61, "…", 937, 939, 941, 944, 951]}, "(0, 0, ζ)": {"ζ = 0": [0, 0, 0, 18, 18, 19, 19, 47, 49, 52, 54, 54, 56, 56, 62, 62, 63, 63, 64, 64, 71, 71, 73, 74, 76, 76, "…", 928, 928, 928, 932, 932, 932, 934, 934, 939, 939], "ζ = 3/4*": [-2, -2, 10, 10, 15, 28, 28, 41, 48, 48, 51, 52, 56, 56, 60, 60, 65, 65, 69, 69, 70, 70, 73, 74, "…", 929, 931, 931, 932, 936, 936, 938, 938], "ζ = 3/2": [3, 3, 3, 3, 29, 29, 39, 39, 39, 39, 52, 52, 58, 58, 58, 58, 67, 67, 67, 67, 74, 74, 75, 75, 75, 75, 79, 79, 79, 79, 83, 83, 87, 87, 87, 87, 96, 96, 113, 113, 126, 126, 127, 127, 127, 127, "…", 875, 875, 875, 875, 923, 923, 929, 929, 929, 929, 931, 931, 937, 937, 937, 937]}}, "density_of_states": {"bin_width_cm-1": 50, "percent_of_modes": [7, 21, 11, 3, 9, 7, 3, 3, 10, 6, 0, 0, 0, 0, 0, 0, 3, 6, 9, 0]}, "mean_frequency_cm-1": 342, "mean_frequency_by_element_cm-1": {"Ba": 75, "B": 648, "S": 255}, "debye_temperature_of_the_mean_frequency_K": 655, "widest_gap_cm-1": 333, "branch_groups": [{"branches": 50, "range_cm-1": [0, 151], "kinetic_energy_percent": {"S": 60, "Ba": 34}}, {"branches": 4, "range_cm-1": [159, 189], "kinetic_energy_percent": {"S": 82, "Ba": 13}}, {"branches": 8, "range_cm-1": [223, 238], "kinetic_energy_percent": {"S": 95}}, {"branches": 8, "range_cm-1": [246, 256], "kinetic_energy_percent": {"S": 87, "B": 12}}, {"branches": 4, "range_cm-1": [289, 292], "kinetic_energy_percent": {"S": 88, "B": 12}}, {"branches": 4, "range_cm-1": [320, 325], "kinetic_energy_percent": {"S": 87, "B": 13}}, {"branches": 4, "range_cm-1": [389, 397], "kinetic_energy_percent": {"B": 77, "S": 23}}, {"branches": 8, "range_cm-1": [418, 425], "kinetic_energy_percent": {"B": 92}}, {"branches": 4, "range_cm-1": [435, 437], "kinetic_energy_percent": {"S": 94}}, {"branches": 8, "range_cm-1": [480, 483], "kinetic_energy_percent": {"S": 99}}, {"branches": 4, "range_cm-1": [816, 817], "kinetic_energy_percent": {"B": 78, "S": 22}}, {"branches": 8, "range_cm-1": [862, 892], "kinetic_energy_percent": {"B": 83, "S": 17}}, {"branches": 12, "range_cm-1": [921, 951], "kinetic_energy_percent": {"B": 86, "S": 14}}], "zero_point_energy_meV_per_atom": 63.5, "vibrational_free_energy_meV_per_atom": {"50 K": 63, "100 K": 58, "200 K": 42, "298 K": 17, "600 K": -94, "1000 K": -297}, "vibrational_entropy_J_per_K_mol_atoms": {"50 K": 4.8, "100 K": 11.0, "200 K": 20.5, "298 K": 27.6, "600 K": 42.5, "1000 K": 54.5}, "isochoric_heat_capacity_J_per_K_mol_atoms": {"50 K": 6.7, "100 K": 11.2, "200 K": 16.4, "298 K": 19.2, "600 K": 22.9, "1000 K": 24.1}, "isochoric_specific_heat_at_298_K_J_per_g_K": 0.468, "mean_on_site_force_constant_N_per_m": {"Ba": 60, "B": 322, "S": 203}, "rms_displacement_along_one_axis_at_298_K_Å": null, "rms_displacement_along_one_axis_at_0_K_Å": null, "rms_displacement_by_axis_at_298_K_Å": null}, "structure": {"cell": {"a": 8.822, "c": 44.863}, "sites": [["Ba", "6a", 0, 0, 0.25], ["Ba", "12c", 0, 0, 0.1506], ["B", "36f", 0.0314, 0.2129, 0.4597], ["S", "36f", 0.0332, 0.2269, 0.5422], ["S", "36f", 0.0374, 0.2796, 0.7971]], "relaxed_in": "r²SCAN+rVV10", "starting_structure": "a calculated one from the Open Quantum Materials Database"}, "ground_state": {"method": "r²SCAN+rVV10", "program": "dft", "energy_above_hull_meV_per_atom": 32, "magnetic_order": "none"}, "notes_on_the_results": {"notes": ["The mode of 3 cm⁻¹ at q = (0, 0, 3/2) is within the calculation's noise of zero, and so might be imaginary.", "The zone's boundary is listed only where a wave doubles the cell. The softest mode there has 47% of its kinetic energy on Ba and 46% on S, and moves the atoms mostly perpendicular to c.", "A mode at Γ or on the zone's boundary is too soft, beside the calculation's noise, to be sure of its frequency or that it's real, so the displacements are unsettled and may be far off, and the sums at 50 to 200 K are less sure than the rest.", "The remaining notes are on the crystal's structure and ground state.", "The crystal lies 32 meV per atom above another structure of this formula, a measured one (COD 1510637) in space group Cc."]}, "run_times": {"this_property": ["r²SCAN+rVV10 single point, 98 runs: from 17 s (42 atoms, 32 k-points) to 2.8 min (84 atoms, 16 k-points) on 16 vCPUs, summing to 1.9 h.", "r²SCAN DFPT permittivity and Born charges with their ground state (42 atoms, 16 k-points, further k-points of its own for the field's response): 40 s on 16 vCPUs (Intel Xeon).", "phonopy, phonon spectrum and thermal properties from given force constants (42 atoms): 11 s on 4 vCPUs (AMD EPYC).", "phonopy, phonon density of states from given force constants (42 atoms): 5 s on 4 vCPUs (AMD EPYC).", "phonopy, phonon dispersion from given force constants (42 atoms): 3 s on 4 vCPUs (AMD EPYC).", "Together these used 30 vCPU-hours."]}}